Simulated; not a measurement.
{"formula": "(H3O)Zr2(PO4)3", "space_group": "C2", "property": "electric field gradients and quadrupole couplings", "method": {"name": "r²SCAN", "program": "dft", "known_error": "In our tests on 74 crystals, 83 quadrupole couplings of various elements lay typically 10% from the measured ones, and within 25% four times in five, though small ones can be far off."}, "notes": ["The gradients are for atoms at rest. Vzz is the tensor's principal value of largest size. A coupling is the size of eQVzz/h, for the isotope's tabulated quadrupole moment Q (Stone, IAEA, INDC(NDS)-0833, 2021). A site's number counts its element's sites in the structure's order.", "Our tests had no ²H. Where water or a CH₃, NH₃ or NH₄ group turns, a measured coupling is an average, and can be far smaller.", "The remaining notes are on the crystal's structure and ground state.", "The gap in r²SCAN is typically 20 to 30% too narrow, by our tests."], "caution": "Some of these results are doubtful; see the notes after them.", "structure": {"cell": {"a": 15.258, "b": 8.802, "c": 9.42, "beta": 123.02}, "sites": [["Zr", "4c", 0.0976, 0, 0.3038], ["Zr", "4c", 0.1024, 0.5018, 0.8054], ["H", "4c", 0.1819, 0.4255, 0.1539], ["H", "4c", 0.2099, 0.8874, 0.6398], ["H", "4c", 0.2289, 0.0559, 0.7281], ["P", "2a", 0, 0.2901, 0], ["P", "2b", 0, 0.2096, 0.5], ["P", "4c", 0.1421, 0.8552, 0.0017], ["P", "4c", 0.1426, 0.6376, 0.4965], ["O", "4c", 0.0542, 0.5702, 0.3306], ["O", "4c", 0.0553, 0.9317, 0.838], ["O", "4c", 0.0631, 0.1941, 0.1597], ["O", "4c", 0.0634, 0.3088, 0.6582], ["O", "4c", 0.0749, 0.1096, 0.479], ["O", "4c", 0.0782, 0.3906, 0.9867], ["O", "4c", 0.1221, 0.8761, 0.1434], ["O", "4c", 0.1238, 0.6185, 0.6393], ["O", "4c", 0.1458, 0.6856, 0.9695], ["O", "4c", 0.1493, 0.8116, 0.4752], ["O", "4c", 0.2426, 0.9484, 0.7519], ["O", "4c", 0.2467, 0.5661, 0.5469], ["O", "4c", 0.2468, 0.9291, 0.0576]], "relaxed_in": "r²SCAN", "starting_structure": "a calculated one from the Materials Project"}, "values": {"sites": {"Zr1": {"Vzz_1e21_V_per_m2": 4.08, "asymmetry": 0.65, "isotope": "91Zr", "quadrupole_coupling_size_MHz": 17.4, "highest_NQR_line_MHz": 4.87}, "Zr2": {"Vzz_1e21_V_per_m2": 4.42, "asymmetry": 0.21, "isotope": "91Zr", "quadrupole_coupling_size_MHz": 18.8, "highest_NQR_line_MHz": 5.59}, "H1": {"Vzz_1e21_V_per_m2": 2.08, "asymmetry": 0.23, "isotope": "2H", "quadrupole_coupling_size_MHz": 0.143, "highest_NQR_line_MHz": 0.116}, "H2": {"Vzz_1e21_V_per_m2": 1.66, "asymmetry": 0.34, "isotope": "2H", "quadrupole_coupling_size_MHz": 0.115, "highest_NQR_line_MHz": 0.096}, "H3": {"Vzz_1e21_V_per_m2": 4.0, "asymmetry": 0.11, "isotope": "2H", "quadrupole_coupling_size_MHz": 0.277, "highest_NQR_line_MHz": 0.215}, "P1": {"Vzz_1e21_V_per_m2": -0.27, "asymmetry": 0.9}, "P2": {"Vzz_1e21_V_per_m2": 0.66, "asymmetry": 0.46}, "P3": {"Vzz_1e21_V_per_m2": 0.64, "asymmetry": 0.66}, "P4": {"Vzz_1e21_V_per_m2": -1.28, "asymmetry": 0.96}, "O1": {"Vzz_1e21_V_per_m2": 9.07, "asymmetry": 0.04, "Vzz_axis": "towards a neighbouring P", "isotope": "17O", "quadrupole_coupling_size_MHz": 5.61, "highest_NQR_line_MHz": 1.68}, "O2": {"Vzz_1e21_V_per_m2": 9.04, "asymmetry": 0.05, "Vzz_axis": "towards a neighbouring P", "isotope": "17O", "quadrupole_coupling_size_MHz": 5.6, "highest_NQR_line_MHz": 1.68}, "O3": {"Vzz_1e21_V_per_m2": 9.25, "asymmetry": 0.08, "Vzz_axis": "towards a neighbouring P", "isotope": "17O", "quadrupole_coupling_size_MHz": 5.73, "highest_NQR_line_MHz": 1.72}, "O4": {"Vzz_1e21_V_per_m2": 9.23, "asymmetry": 0.04, "Vzz_axis": "towards a neighbouring P", "isotope": "17O", "quadrupole_coupling_size_MHz": 5.71, "highest_NQR_line_MHz": 1.71}, "O5": {"Vzz_1e21_V_per_m2": 9.17, "asymmetry": 0.13, "Vzz_axis": "towards a neighbouring P", "isotope": "17O", "quadrupole_coupling_size_MHz": 5.68, "highest_NQR_line_MHz": 1.7}, "O6": {"Vzz_1e21_V_per_m2": 9.09, "asymmetry": 0.47, "Vzz_axis": "towards a neighbouring P", "isotope": "17O", "quadrupole_coupling_size_MHz": 5.63, "highest_NQR_line_MHz": 1.62}, "O7": {"Vzz_1e21_V_per_m2": 9.23, "asymmetry": 0.13, "Vzz_axis": "towards a neighbouring P", "isotope": "17O", "quadrupole_coupling_size_MHz": 5.72, "highest_NQR_line_MHz": 1.71}, "O8": {"Vzz_1e21_V_per_m2": 9.29, "asymmetry": 0.08, "Vzz_axis": "towards a neighbouring P", "isotope": "17O", "quadrupole_coupling_size_MHz": 5.75, "highest_NQR_line_MHz": 1.72}, "O9": {"Vzz_1e21_V_per_m2": 9.18, "asymmetry": 0.1, "Vzz_axis": "towards a neighbouring P", "isotope": "17O", "quadrupole_coupling_size_MHz": 5.68, "highest_NQR_line_MHz": 1.7}, "O10": {"Vzz_1e21_V_per_m2": 9.1, "asymmetry": 0.56, "Vzz_axis": "towards a neighbouring P", "isotope": "17O", "quadrupole_coupling_size_MHz": 5.63, "highest_NQR_line_MHz": 1.6}, "O11": {"Vzz_1e21_V_per_m2": -16.0, "asymmetry": 0.3, "Vzz_axis": "at 79° to the line to its nearest atom, an H", "isotope": "17O", "quadrupole_coupling_size_MHz": 9.89, "highest_NQR_line_MHz": 2.92}, "O12": {"Vzz_1e21_V_per_m2": 9.25, "asymmetry": 0.05, "Vzz_axis": "towards a neighbouring P", "isotope": "17O", "quadrupole_coupling_size_MHz": 5.72, "highest_NQR_line_MHz": 1.72}, "O13": {"Vzz_1e21_V_per_m2": 9.31, "asymmetry": 0.06, "Vzz_axis": "towards a neighbouring P", "isotope": "17O", "quadrupole_coupling_size_MHz": 5.76, "highest_NQR_line_MHz": 1.73}}}, "ground_state": {"method": "r²SCAN", "program": "dft", "energy_above_hull_meV_per_atom": 2, "magnetic_order": "none"}, "notes_on_the_results": {"notes": ["By Löwdin's projections, O11's p orbital along the axis of Vzz holds 1.94 electrons, and the two across it 1.51 each on average; O13's p orbital along the axis of Vzz holds 1.55 electrons, and the two across it 1.77 each on average; O8's p orbital along the axis of Vzz holds 1.55 electrons, and the two across it 1.78 each on average. These counts move charge from anions to cations, so they compare only between sites with like neighbours, and to about 0.03 electron. In our tests such counts followed large changes of a gradient, but not always those of about 10%.", "Where the asymmetry is near 1, Vzz's sign and axis say little.", "The remaining notes are on the crystal's structure and ground state.", "The crystal's relaxation began in space group P1 with 42 atoms in the primitive cell, and ended within 0.03 Å of the higher symmetry of space group C2."]}, "run_times": {"this_property": ["r²SCAN single point with electric field gradients (42 atoms, 100 k-points): 50 s on 16 vCPUs (Intel Xeon).", "r²SCAN single point (42 atoms, 100 k-points): 75 s on 16 vCPUs (Intel Xeon).", "Together these used 33 vCPU-minutes."]}}